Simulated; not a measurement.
{"step": "IrO(EtCp)* → Ir(EtCp)* + O*", "abbreviations": {"EtCp": "ethylcyclopentadienyl, C7H9"}, "face": "Ir(111)", "about": "Part of a network of reactions for the thermal atomic layer deposition of Ir on itself. The slab was cut from the crystal at rev-vdW-DF2's lattice (a = 3.859 Å), and is 11.1 Å thick, with its lowest 67% of atoms held. In rev-vdW-DF2's tests of this slab with Cl, CO and an adatom, a finer k-mesh than the energies' moved an energy of adsorption by up to 0.02 eV (1.0%), a wider cell (where the site was the same) by 0.05 eV (2.3%), and more held layers by 0.06 eV (2.9%), where the percentages are of those energies' mean size.", "method": "Plane-wave PAW DFT in our DFT code. rev-vdW-DF2 made the structures and vibrations, from starts that learned potentials proposed, and r²SCAN+rVV10, optB88-vdW and RPBE are single points on those structures. optB88-vdW is close kin to rev-vdW-DF2, so their agreement shows little, and RPBE has no dispersion, so it binds large fragments too weakly. A star marks what is adsorbed. Each fragment is alone in its cell on a clean face, where a film that grows is crowded and rough. Energies are electronic, with no zero-point energy unless they say so. The slab is Ir96, with its lowest 64 atoms held, in a cell of 1.03 nm² by 30 Å, with a dipole correction. Its k-mesh is 2×2 shifted for structures and 3×3 shifted for energies, which are extrapolated from a Gaussian smearing of 0.2 eV. Each energy had a search for lower electronic states. rev-vdW-DF2's also tested for a magnet, and the other methods have spin only where it found one. Wavenumbers are with the slab held still, so by the reduced mass the stretch of a bond to one of its atoms is too low, by up to about half where that atom is much the lighter. Reactants and products are each at their lowest found, and apart, from runs that aren't among those timed here. Atoms count as bonded within 1.22 times the sum of their covalent radii plus 0.1 Å, and hollows of different stacking aren't told apart.", "search": "The learned potential PET-MAD began 18 scans and 40 guesses with the bonds half made, and refined the lowest, which it also tried at 24 other places. DFT tried 3 of the lowest paths, and a lower one may exist. Moves between sites and conformers are taken to be faster than the step. One calculator jumped between all these structures, which is the likely cause of any warning on its trajectory's energy.", "known_errors": ["Against 15 barriers of small molecules on Ru, Rh, Ir and NiAl, derived from measurements (three are those of functionals that match molecular beams, one of them RPBE), the mean absolute error was 0.41 eV (46% of the mean size) in rev-vdW-DF2, 0.50 (55%) in r²SCAN+rVV10, 0.35 (39%) in optB88-vdW and 0.16 (18%) in RPBE. On average rev-vdW-DF2 put the 7 from the gas 0.56 eV (77%) too low, the 5 splittings on the surface 0.29 eV (31%) too low and the 3 recombinations 0.28 eV (22%) too high. In rev-vdW-DF2, 29 differences between them of over 0.2 eV (0.87 on average) were 58% off, and 86% had the right sign. So rev-vdW-DF2 missed our pass mark (0.2 eV and 25%, with differences under 50% off and 85% right in sign). RPBE met it. Trends between faces are barely tested. No measured case had a halogen, a precursor or a large ligand, or was on Mo or a silicide.", "In all 26 whole reactions that were checked against tabulated enthalpies (of metal halides, carbonyls and RuO₄), all four methods put the way from the gaseous precursor to the film too far uphill, by a mean 1.6 to 1.9 eV a molecule (47% to 57% of the mean size). Their spread doesn't show this error, and how it's shared among the steps is unknown.", "A random 162 steps were searched again on PET-MAD alone, about three times as hard and from another seed. In rev-vdW-DF2 its top was over 0.1 eV lower (about 14% of a typical barrier) in 24, and that much higher in 11. Only 10 of the lower ones were converged saddles that lead to the products, and those were at most 0.5 eV lower.", "As a test of the program alone, VASP made r²SCAN+rVV10 single points on the same structures for 1099 steps of smaller fragments without spin. Its barriers differed from our DFT code's by a mean 0.004 eV (0.6% of their mean size), and by at most 0.03."], "outcome": "The top is a saddle that was converged on DFT's forces, with a negative curvature along its mode. DFT relaxations from its two sides gave the structures before and after it. Those could stop at 0.05 eV/Å, so either may be a shelf and no true minimum.", "top_above_the_reactants_eV": {"rev-vdW-DF2": 0.47, "r²SCAN+rVV10": 0.46, "optB88-vdW": 0.37, "RPBE": 0.06, "range": "0.41 eV, 121% of their mean size (0.10 eV without RPBE)"}, "reaction_energy_eV": {"rev-vdW-DF2": -0.27, "r²SCAN+rVV10": -0.34, "optB88-vdW": -0.36, "RPBE": -0.71, "range": "0.44 eV, 105% of their mean size (0.09 eV without RPBE)", "signs": "agree"}, "rates": {"about": "By transition-state theory, at kT/h over the highest in free energy of the top and the two sides, with no tunnelling, diffusion or count of equivalent paths. Where two fragments meet, a constant is per site, and is to be multiplied by both coverages. The adsorbate's atoms vibrate harmonically on a rigid slab, with imaginary modes and those under 50 cm⁻¹ raised to that, which understates the entropy of what is loosely bound.", "°C": [200, 300, 400], "forward": {"rev-vdW-DF2_zero_point_change_to_the_top_eV": 0.01, "rev-vdW-DF2_prefactor_over_the_top_at_300_°C_per_s": "4.8e+13", "log10_rate_constant_per_s": {"rev-vdW-DF2": [8.4, 9.4, 10.1], "r²SCAN+rVV10": [8.5, 9.5, 10.2], "optB88-vdW": [9.6, 10.4, 10.9], "RPBE": [12.9, 13.1, 13.1], "range": [4.5, 3.7, 3.0], "range_without_RPBE": [1.2, 1.0, 0.8]}}, "backward": {"rev-vdW-DF2_zero_point_change_to_the_top_eV": -0.02, "rev-vdW-DF2_prefactor_over_the_top_at_300_°C_per_s": "4.1e+12", "log10_rate_constant_per_s": {"rev-vdW-DF2": [4.8, 6.2, 7.2], "r²SCAN+rVV10": [4.2, 5.7, 6.7], "optB88-vdW": [5.0, 6.3, 7.3], "RPBE": [4.5, 6.0, 6.9], "range": [0.8, 0.6, 0.6], "range_without_RPBE": [0.8, 0.6, 0.6]}}}, "in_rev-vdW-DF2": {"apart": {"IrO(EtCp)*": "Ir to 3 Ir; C to 1 Ir (×4)", "Ir(EtCp)*": "Ir to 3 Ir", "O*": "O to 3 Ir"}, "along_the_path": {"before": {"eV_against_the_top_on_the_structures_mesh": -0.26, "parting_Ir1–O18_Å": 2.04, "bonded": "Ir to 3 Ir; O to 2 Ir"}, "top": {"eV_against_the_top_on_the_structures_mesh": 0.0, "parting_Ir1–O18_Å": 2.45, "bonded": "Ir to 3 Ir; O to 2 Ir"}, "after": {"eV_against_the_top_on_the_structures_mesh": -0.73, "parting_Ir1–O18_Å": 4.26, "bonded": "Ir to 3 Ir; O to 3 Ir"}}, "at_the_top": {"bonds_to_the_slab_Å": {"Ir1–Ir(s)": [2.55, 2.61, 2.7], "O18–Ir(s)": [2.04, 2.05]}, "own_bonds_Å": {"C2–C6": 1.53, "Ir1–C9": 2.26, "C6–C9": 1.5, "Ir1–C10": 2.21, "C9–C10": 1.43, "Ir1–C12": 2.18, "C10–C12": 1.45, "Ir1–C14": 2.17, "C12–C14": 1.43, "Ir1–C16": 2.17, "C9–C16": 1.44, "C14–C16": 1.45}, "bader_charge_e": -0.29, "bader_charges_e": {"Ir1": 0.4, "C2": 0.03, "C6": 0.07, "C9": -0.05, "C10": -0.09, "C12": -0.08, "C14": -0.08, "C16": -0.08, "O18": -0.79}, "work_function_eV": {"clean": 5.75, "with_it": 4.25}, "d_band_centre_of_the_bonded_atoms_when_clean_eV": -2.13, "largest_move_of_a_slab_atom_Å": 0.1, "wavenumbers_cm-1": "265i 25 50 52 74 88 99 129 150 219 247 332 336 348 368 431 475 548 559 609 755 800 813 841 866 886 890 970 996 1029 1038 1045 1057 1180 1209 1244 1292 1332 1348 1360 1367 1408 1437 1445 1454 2898 2921 2935 2994 3017 3127 3139 3144 3156", "structure_Å": "Ir1 0.00 0.00 2.14; C2 1.46 3.27 3.81; H3 1.57 4.36 3.71; H4 1.96 2.81 2.94; H5 1.98 2.96 4.72; C6 -0.02 2.90 3.84; H7 -0.50 3.35 4.73; H8 -0.54 3.32 2.96; C9 -0.29 1.42 3.87; C10 0.62 0.37 4.23; H11 1.66 0.50 4.49; C12 -0.06 -0.90 4.12; H13 0.37 -1.88 4.33; C14 -1.40 -0.65 3.67; H15 -2.17 -1.39 3.46; C16 -1.52 0.78 3.48; H17 -2.40 1.29 3.11; O18 2.36 -0.04 1.48; Ir(s) -0.11 -1.48 0.07; Ir(s) -1.45 0.92 0.05; Ir(s) 1.27 0.97 0.08; Ir(s) 2.66 -1.48 0.06"}}, "notes_on_the_results": {"doubts": ["IrO(EtCp)* has a ring that lies on the slab, and holds its Ir by only one carbon, so it's well on the way to splitting."]}, "run_times": ["a search for a fragment's poses with the learned potential PET-MAD (114 atoms): 383 s on 16 vCPUs (AMD EPYC).", "a search for a step's saddles with the learned potential PET-MAD (114 atoms): 650 s on 16 vCPUs (AMD EPYC).", "rev-vdW-DF2 search for a saddle and its ends in our DFT code, with the learned potential PET-MAD choosing the steps (114 atoms): 1,137 s on 16 vCPUs (AMD EPYC).", "rev-vdW-DF2 relaxation of a slab in our DFT code (96 atoms): 58 s on 16 vCPUs (AMD EPYC).", "rev-vdW-DF2 single point on a slab in our DFT code, with a search for lower electronic states, 3 runs (96 to 114 atoms): 37 to 467 s each on 16 vCPUs (AMD EPYC).", "r²SCAN+rVV10 single point on a slab in our DFT code, with a search for lower electronic states, 2 runs (96 to 114 atoms): 237 to 276 s each on 16 vCPUs (AMD EPYC).", "optB88-vdW single point on a slab in our DFT code, with a search for lower electronic states, 2 runs (96 to 114 atoms): 70 to 72 s each on 16 vCPUs (AMD EPYC).", "RPBE single point on a slab in our DFT code, with a search for lower electronic states, 2 runs (96 to 114 atoms): 52 to 83 s each on 16 vCPUs (AMD EPYC).", "rev-vdW-DF2 force constants of an adsorbate by finite differences in our DFT code, 3 runs (114 atoms): 792 to 817 s each on 16 vCPUs (AMD EPYC)."]}